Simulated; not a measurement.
{"property": "how strain changes a hop's barrier", "host": "germanium", "formula": "Ge", "defect": "an interstitial F", "symbol": "F_i", "method": "Plane-wave PAW DFT, in a supercell of 256 sites with one k-point away from Γ, Gaussian smearing of 0.01 eV and no symmetry, at 0 K and without vibrations, dispersion or spin–orbit coupling. The starts are the lowest form and the highest saddle of the lowest path for long-range travel that a search with elastic bands had found in r²SCAN, without strain and with an older build. r²SCAN relaxed the atoms to 0.005 eV/Å without strain, and to 0.01 at each strain of the series. The saddle, to twice those forces, came from a minimum-mode search that tested its curvature and order once but not its ends, and was mostly followed by relaxations across that mode and our own Newton steps along it. HSE06 and PBEsol each moved the atoms again, without strain. Each method has its own lattice and elastic constants, and its cutoff's middle is 570 eV in r²SCAN, 510 eV in HSE06 and 510 eV in PBEsol. Each relaxed cell was searched for lower electronic states. A strained one starts from the unstrained structure and magnetic order, so another form may come lower under strain. Dipoles come from the stress less the perfect supercell's, averaged over the defect's own symmetry. Charged formation energies have Kumagai and Oba's correction, with r²SCAN's static permittivity and its slope in the strain. Their dipoles take the band edge's own slope, in place of the program's estimated offset. A barrier is a plain difference of energies.", "known_error": "This kind missed its check against measurements. The main methods missed five measured migration volumes, all small, by 93% of their mean size on average. Only one was in a host with a gap, germanium, where r²SCAN has the right sign but over twice the size. No saddle's anisotropy was checked. A migration volume can depend on the supercell's size, mostly in oxides and Ge. In r²SCAN a larger supercell changed 13 of 77 migration volumes by over 10% and 0.5 Å³, with a median of 19% among those. Ten of them were among the 32 in oxides, and two among the five in Ge.", "definitions": "Strain and stress are positive in tension. The conventional cell's a lies along x and its b in the plane of x and y, and tensors are listed as xx, yy, zz, yz, xz and xy. The elastic dipole is minus the formation energy's slope in the strain, with the atoms' chemical potentials fixed. The relaxation volume is that energy's slope in the pressure, where 1 Å³ is 6.24 meV/GPa. It's the crystal's change of volume at a fixed number of sites. An atom's listed neighbours are only its nearest, and may leave out bonds that are over about a tenth longer. A charged defect's values depend on where its electrons go, and have the Fermi level tied to the valence band's top unless they name the conduction band. Where a strain splits either edge, dipoles and slopes take its mean. Germanium's gap and conduction edge are taken at L, as in the real crystal, though a method can put Γ lower. The barrier is the saddle's energy over the lowest form's, which needn't lie beside it, and leaves out the defect's formation. The migration dipole is the saddle's less the mean over the lowest form's orientations, and a positive migration volume means that pressure raises the barrier. Under biaxial strain the crystal is a film on the named plane with a free face, and under uniaxial stress a bar along the named direction with free sides, both by linear elasticity. Slopes are for the printed orientation under each equivalent plane or direction. The series takes at each sign the one that lowers the energy most, as if the defect could turn, and does so for the form and the saddle separately, so it gives the easiest copy of this hop, which needn't be enough for long-range travel. The barrier's slopes hold only while a strain splits the lowest form's orientations by less than kT.", "notes": ["In this host relaxation volumes, and the slopes that follow from them, depend on the supercell's size. In r²SCAN a larger supercell changed 9 of 13 tested states' relaxation volumes in this host by 12 to 36%.", "This charge needn't be the stable one at a given Fermi level."], "host_crystal": {"space_group": "Fd-3m", "a_b_c_Å": {"r²SCAN": [5.676, 5.676, 5.676], "HSE06": [5.686, 5.686, 5.686], "PBEsol": [5.676, 5.676, 5.676]}, "volume_per_atom_Å3": {"r²SCAN": 22.86, "HSE06": 22.98, "PBEsol": 22.85}, "bulk_modulus_GPa": {"r²SCAN": 72, "HSE06": 72, "PBEsol": 68}, "elastic_constants_in_r²SCAN_GPa": {"C11": 127, "C12": 44, "C44": 68}, "band_gap_eV": {"r²SCAN": 0.43, "HSE06": 0.74, "PBEsol": 0.09}, "gap_under_pressure_meV_per_GPa": {"r²SCAN": 46.5, "HSE06": 51.2, "PBEsol": 44.2}}, "lowest_form": {"charge": -1, "net_spin_μB": 0, "structure_in_r²SCAN": {"point_group_within_0.04_Å": "-43m", "in_words": "One F lies between the sites, with 4 Ge at 2.42 to 2.43 Å and 6 Ge at 2.86 Å.", "nearest_atoms_Å": ["F 0.00 0.00 0.00", "Ge -1.40 1.40 -1.40", "Ge -1.40 -1.40 1.40", "Ge 1.40 1.40 1.40", "Ge 1.40 -1.40 -1.40", "Ge 0.00 0.00 -2.86", "Ge 0.00 -2.86 0.00", "Ge 2.86 0.00 0.00", "Ge -2.86 0.00 0.00", "Ge 0.00 2.86 0.00", "Ge 0.00 0.00 2.86"]}, "Bader_charges_and_volumes_in_r²SCAN": "F -0.83 e and 11.4 Å³", "elastic_dipole_eV": {"r²SCAN": [2.8, 2.8, 2.8, 0.0, 0.0, 0.0], "HSE06": [2.8, 2.8, 2.8, 0.0, 0.0, 0.0], "PBEsol": [2.5, 2.5, 2.5, 0.0, 0.0, 0.0]}, "relaxation_volume_Å3": {"r²SCAN": 6.2, "HSE06": 6.2, "PBEsol": 5.9}, "relaxation_volume_with_the_Fermi_level_at_the_conduction_band_Å3": {"r²SCAN": -1.2, "HSE06": -2.0, "PBEsol": -1.2}}, "saddle": {"charge": -1, "net_spin_μB": 0, "structure_in_r²SCAN": {"point_group_within_0.04_Å": "-3m", "in_words": "One F lies between the sites, with 6 Ge at 2.41 Å.", "nearest_atoms_Å": ["F 0.00 0.00 0.00", "Ge 0.75 2.16 -0.75", "Ge -2.16 -0.75 -0.75", "Ge -0.75 0.75 -2.16", "Ge 0.75 -0.75 2.16", "Ge -0.75 -2.16 0.75", "Ge 2.16 0.75 0.75"]}, "Bader_charges_and_volumes_in_r²SCAN": "F -0.84 e and 11.8 Å³", "elastic_dipole_eV": {"r²SCAN": [4.0, 4.0, 4.0, -3.2, 3.2, 3.2], "HSE06": [4.0, 4.0, 4.0, -3.1, 3.1, 3.1], "PBEsol": [3.7, 3.7, 3.7, -2.9, 2.9, 2.9]}, "relaxation_volume_Å3": {"r²SCAN": 8.9, "HSE06": 8.9, "PBEsol": 8.7}, "relaxation_volume_with_the_Fermi_level_at_the_conduction_band_Å3": {"r²SCAN": 1.4, "HSE06": 0.7, "PBEsol": 1.6}}, "hop": {"largest_moves_between_its_ends": "F by (1.4, -1.4, -1.4) Å", "barrier_eV": {"r²SCAN": 0.66, "HSE06": 0.66, "PBEsol": 0.59}, "migration_dipole_eV": {"r²SCAN": [1.2, 1.2, 1.2, -3.2, 3.2, 3.2], "HSE06": [1.2, 1.2, 1.2, -3.1, 3.1, 3.1], "PBEsol": [1.2, 1.2, 1.2, -2.9, 2.9, 2.9]}, "migration_volume_Å3": {"r²SCAN": 2.6, "HSE06": 2.7, "PBEsol": 2.8}, "slopes_of_the_barrier": {"meV_per_%_of_biaxial_strain": {"(0 0 1), (0 1 0), (1 0 0)": {"r²SCAN": -15, "HSE06": -16, "PBEsol": -14}}, "meV_per_%_of_strain_under_uniaxial_stress": {"[1 1 0], [1 0 1], [0 1 -1]": {"r²SCAN": -40, "HSE06": -39, "PBEsol": -36}, "[1 -1 0], [1 0 -1], [0 1 1]": {"r²SCAN": 25, "HSE06": 23, "PBEsol": 23}}}, "classical_rates_with_an_assumed_prefactor_of_1e13_per_s": {"at_400_°C": {"log10_of_hops_per_s": {"r²SCAN": 8.0, "HSE06": 8.1, "PBEsol": 8.6}, "factor_at_1_GPa_of_pressure": {"r²SCAN": 0.75, "HSE06": 0.75, "PBEsol": 0.74}, "range_of_the_methods_in_decades": 0.5}}}, "agreement_of_the_methods": "Each of the defect's volumes and slopes has 3 methods. Of the 8 that aren't close to zero, they agree on every sign, and their range is a median 8% of the largest size.", "series_in_r²SCAN": {"hydrostatic_pressure": {"volume_change_%": [-1.5, 0.0, 1.5], "pressure_GPa": [1.12, 0.0, -1.04], "lowest_form": {"mean_distance_from_F_to_its_4_nearest_Ge_Å": [2.419, 2.427, 2.437]}, "saddle": {"mean_distance_from_F_to_its_6_nearest_Ge_Å": [2.397, 2.406, 2.416]}, "barrier_eV": [0.68, 0.662, 0.645]}, "biaxial_strain_on_(0 0 1)_unless_another_is_named": {"strain_%": [-2.0, -1.0, 0.0, 1.0, 2.0], "stress_GPa": [-3.03, -1.46, 0.0, 1.35, 2.51], "volume_change_per_unit_strain": 1.3, "lowest_form": {"mean_distance_from_F_to_its_4_nearest_Ge_Å": [2.413, 2.42, 2.427, 2.436, 2.444]}, "saddle": {"mean_distance_from_F_to_its_6_nearest_Ge_Å": [2.391, 2.399, 2.406, 2.414, 2.423]}, "barrier_eV": [0.684, 0.675, 0.662, 0.645, 0.623]}, "uniaxial_stress_along_[1 1 0]_unless_another_is_named": {"strain_%": [-1.0, 0.0, 1.0], "stress_GPa": [-1.41, 0.0, 1.33], "volume_change_per_unit_strain": 0.64, "lowest_form": {"mean_distance_from_F_to_its_4_nearest_Ge_Å": [2.424, 2.427, 2.432]}, "saddle": {"direction": ["[1 -1 0]", null, "[1 1 0]"], "mean_distance_from_F_to_its_6_nearest_Ge_Å": [2.405, 2.406, 2.413]}, "barrier_eV": [0.637, 0.662, 0.622]}}, "run_times": ["r²SCAN relaxation and search for lower states of the perfect supercell, in the DFT code (256 atoms): 295 s on 32 vCPUs (AMD EPYC).", "r²SCAN relaxation and search for lower states, in the DFT code (257 atoms): 405 s on 32 vCPUs (AMD EPYC).", "r²SCAN relaxations and searches for lower states under strain of the perfect supercell, in the DFT code, 4 runs (256 atoms): 535 to 1,111 s each on 32 vCPUs (AMD EPYC).", "r²SCAN relaxations and searches for lower states under strain, in the DFT code (257 atoms): 2,479 s on 32 vCPUs (AMD EPYC).", "r²SCAN saddle search and search for lower states, in the DFT code (257 atoms): 1,468 s on 32 vCPUs (AMD EPYC).", "r²SCAN saddle searches and searches for lower states under strain, in the DFT code (257 atoms): 2,445 s on 32 vCPUs (AMD EPYC).", "HSE06 relaxation and search for lower states of the perfect supercell, in the DFT code (256 atoms): 115 s on one H200.", "HSE06 relaxation and search for lower states, in the DFT code (257 atoms): 129 s on one H200.", "HSE06 saddle search and search for lower states, in the DFT code (257 atoms): 125 s on one H200.", "PBEsol relaxation and search for lower states of the perfect supercell, in the DFT code (256 atoms): 196 s on 32 vCPUs (AMD EPYC).", "PBEsol relaxation and search for lower states, in the DFT code (257 atoms): 246 s on 32 vCPUs (AMD EPYC).", "PBEsol saddle search and search for lower states, in the DFT code (257 atoms): 245 s on 32 vCPUs (AMD EPYC)."]}